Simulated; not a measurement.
{"formula": "Ba3YIr2O9", "space_group": "P6_3/mmc", "property": "vacancy", "of": {"defect": "Ir vacancy", "charge": 0}, "method": {"name": "r²SCAN supercell, relaxed in a fixed cell", "program": "dft", "known_error": "In 25 pure metals the vacancy's energy was 0.3 eV from the measured one on average and up to 1.1 eV off; no alloy or metallic compound was checked, and of magnetic compounds only two oxides, whose O vacancies were 0.3 and 0.9 eV too high."}, "notes": ["The values leave out spin–orbit coupling.", "The remaining notes are on the crystal's structure and ground state.", "Without a U, r²SCAN can turn an insulating oxide or halide with moments into a metal.", "r²SCAN can give a metal moments that are too large, or that the real one lacks, and can choose the wrong order."], "caution": "The crystal's structure or ground state is in some doubt; see the notes after the results.", "structure": {"cell": {"a": 5.885, "c": 14.542}, "sites": [["Ba", "2b", 0, 0, 0.25], ["Ba", "4f", "1/3", "2/3", 0.0926], ["Y", "2a", 0, 0, 0], ["Ir", "4f", "1/3", "2/3", 0.6648], ["O", "6h", 0.5086, 0.0172, 0.25], ["O", "12k", 0.1766, 0.3532, 0.5873]], "relaxed_in": "r²SCAN", "starting_structure": "a calculated one from the Materials Project"}, "values": {"formation_energy_with_its_atom_put_in_its_element_eV": null, "element_as": null, "change_of_net_moment_muB": null}, "ground_state": {"method": "r²SCAN", "program": "dft", "energy_above_hull_meV_per_atom": 0, "magnetic_order": "ferromagnetic", "kind_of_order_is_decided_in_this_method": false}, "notes_on_the_results": {"notes": ["Its energy isn't settled. It changes the moments of atoms over 5.8 Å away by up to 0.3 μB, so the supercell has left the crystal's magnetic state. In a supercell of 90 atoms that repeats every 10.2 Å, the calculation gave 4.51 eV for the vacancy, against fcc Ir (space group Fm-3m). The cell's net moment changed by +7.45 μB. A lone vacancy's energy in this crystal may be very different, so nothing here counts as a value. A learned potential (PET-OMat) gave DFT its first guess.", "The remaining notes are on the crystal's structure and ground state.", "The magnetic order is undecided, since the lowest states are too close to rank with confidence.", "Spin–orbit coupling takes the ground state's density of states at the Fermi level from 0.29 to 0.36 per eV per atom."]}, "run_times": {"this_property": ["The learned potential PET-OMat, relaxations of a supercell with a vacancy (89 atoms, 1 defect position): 47 s on 16 vCPUs (Intel Xeon).", "r²SCAN relaxation in a fixed cell, 4 runs (18 k-points, spin-polarised): from 2.0 min (89 atoms, 6 steps) to 4.6 min (90 atoms, 8 steps) on 16 vCPUs (AMD EPYC), summing to 13 min.", "r²SCAN single point, 3 runs (spin-polarised): from 41 s (30 atoms, 432 k-points) to 5.3 min (89 atoms, 144 k-points) on 16 vCPUs (AMD EPYC), summing to 7.5 min.", "r²SCAN single point, 2 runs (30 atoms, 54 k-points, spin-polarised): 45 to 50 s each on 4 vCPUs (AMD EPYC).", "Together these used 5.7 vCPU-hours.", "Its runs, timed or not, include those on the perfect crystal, but not any shared ones behind its element's energy."]}}